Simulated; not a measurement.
{"formula": "SrHfS3", "space_group": "R3c", "property": "band gap", "method": {"name": "HSE06, without phonons or spin–orbit coupling, but for the values that name the coupling", "program": "dft", "known_error": "In our tests on 150 semiconductors to which it gave 1 to 4 eV, HSE06 missed the measured gap by 0.3 eV on average, and was up to about 1 eV too narrow in ionic ones."}, "notes": ["The change that spin–orbit coupling makes to the gap is from HSE06 made self-consistent with it.", "In our tests on 16 gaps under 4 eV, HSE06 with the coupling was 0.2 eV narrower than measured on average, and it can be 1 eV narrower in an ionic crystal."], "caution": "The crystal's structure or ground state is in some doubt; see the notes after the results.", "values": {"band_gap_eV": 2.3, "gap_type": "direct", "valence_top_at": "Γ", "conduction_bottom_at": "Γ", "least_direct_gap_eV": 2.3, "band_gap_with_spin_orbit_eV": 2.2, "least_direct_gap_with_spin_orbit_eV": 2.2}, "structure": {"cell": {"a": 6.983, "c": 16.943}, "sites": [["Sr", "6a", 0, 0, 0], ["Hf", "6a", 0, 0, 0.2325], ["S", "18b", 0.0887, 0.3384, 0.3103]], "relaxed_in": "r²SCAN", "starting_structure": "a calculated one from the Alexandria database"}, "ground_state": {"method": "r²SCAN", "program": "dft", "energy_above_hull_meV_per_atom": 51, "band_gap_eV": 1.8, "band_gap_with_spin_orbit_eV": 1.69, "magnetic_order": "none"}, "notes_on_the_results": {"notes": ["The remaining notes are on the crystal's structure and ground state.", "The crystal lies 51 meV per atom above another structure of this formula, one from OQMD in space group Pnma."]}, "run_times": {"this_property": ["HSE06 single point with band energies, 2 runs (10 atoms): 15 s (16 k-points, bands at 1 k-point) and 29 s (50 k-points, bands at 2 k-points) on 16 vCPUs (AMD EPYC).", "HSE06+SOC single point with band energies (10 atoms, 16 k-points, bands at 1 k-point): 58 s on 16 vCPUs (AMD EPYC).", "Together these used 27 vCPU-minutes."]}}